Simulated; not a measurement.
{"material": "TiSi₂ on In₂AsP(001)", "family": "semiconductors under one contact", "design": {"semiconductor": "In2AsP", "face": "(001)", "contact": "TiSi2"}, "name": "TiSi₂ on In₂AsP(001)", "semiconductor": "In2AsP", "semiconductor_face": "(001)", "contact": "TiSi2", "contact_structure": "C54", "contact_space_group": "Fddd", "spin": "none, so any magnetic order is left out", "terminating_element": null, "segregated_element": null, "method": "Periodic cells of alternating semiconductor and contact, each with two interfaces and its own orientation of the contact, which takes the strain. The learned potential PET-MAD chose each cell's endings and arrangement. Our DFT code then relaxed all but the semiconductor's middle in r²SCAN (PAW, 480 eV). A barrier joins r²SCAN's Fermi level to the bulk's HSE06 band edges through the electrostatic potential in that middle, with spin–orbit coupling in the valence edge. It and the interface energy are means of the cell's two interfaces. The interface energy is against the bulk semiconductor and the strained contact, whose strain energy is the learned potential's, at the chemical potentials given, which are in the middle of any range that is left free, and against the pure element for any added atoms. That with no reservoir has each cell at the potentials that favour it least, of those that the two crystals allow with the difference between the two mixed elements held as given. A relaxation has settled once its forces are under 0.12 eV/Å and the next step promises under 0.03 eV, or once they are under 0.35 eV/Å and two steps have gained under 0.03 eV.", "check_against_measurements": {"summary": "The calculated electron barriers were compared with 84 published values, for cleanly laid metals and a few silicides on 16 semiconductors, and their difference between two semiconductors under one contact was 0.42 eV off (root mean square), or 0.38 eV without two partly finished cases. Diamond, SiC, GaN and ZnO were then set aside, as their barriers had been 0.6 to 1.2 eV off in separate checks of changing the contact, and on the other eleven it was 0.30 eV off, against 0.58 eV for predicting none, with barriers that were 0.16 eV too low on average, and nearly 0.4 eV on ZnS, ZnTe and CdTe. The difference between two contacts on one III–V crystal was worse than predicting none, and so was that between two nitrides or other such compounds on Si or Ge. On Ge, counting a later comparison, six of the seven contacts that were calculated under 0.35 eV measure 0.49 to 0.60. The ordered alloys, InAs, GaSb, AlSb, AlP, BP, BAs, BeTe, CdSe, the polar faces of CdS, compound contacts on any of these but Si and Ge, hole barriers, interface energies and the effect of changing the face are unchecked.", "properties": {"electron barrier": {"bar": "missed, with an error in a change of 0.42 eV, against a bar of 0.40 and 1.50 for predicting no change, once two partly finished cases are counted", "least_change_taken_as_resolved": "0.45 eV"}}, "failed": {"a barrier's change between two contacts on one III–V crystal": "an error in a change of 0.22 eV, against a bar of 0.40 and 0.17 for predicting no change", "a barrier's change between two nitrides or other such compounds on Si or Ge": "an error in a change of 0.36 eV, against a bar of 0.40 and 0.26 for predicting no change"}}, "notes": ["arsenic's chemical potential is against its layers as r²SCAN relaxed them, which lie much further apart than in grey arsenic", "every interface is clean and at 0 K; the search lets the outer 3 to 4 Å of each crystal mix, which for a reactive metal can take up most or all of the contact, as that may be only 11 Å thick", "the search is short and can miss the lowest arrangement, and the barriers have no image lowering or band bending", "the k-mesh is shifted to leave out the zone's centre, so states at a band's very edge aren't sampled; a negative barrier means that the Fermi level lies in the band, and its size is rough", "VASP supplied the band edges' small steps from the k-mesh to the true extrema, and the spin–orbit shift", "the two mixed elements' chemical potentials differ as the energies of formation of InAs and InP do, or as nearly as the contact allows", "In₂AsP is an ordered crystal, which stands for the alloy with equal parts"], "caution": "Some of these results are doubtful; see the notes after them.", "electron_barrier_eV": -0.28, "hole_barrier_eV": 1.03, "hse06_band_gap_eV": 0.75, "interface_energy_J_per_m2": 1.16, "interface_energy_with_no_reservoir_J_per_m2": 1.7, "values_are": "means over the cells", "cells_without_a_result": 0, "barrier_standard_error_eV": 0.13, "barrier_standard_error_is": "from these cells' scatter", "chemical_potentials_against_the_elements_eV": {"In": -0.37, "As": -0.39, "P": -0.37, "Ti": -0.79, "Si": -0.4}, "cells": [{"contact_face": "(113)", "contact_strains_percent": [1.9, -1.1], "area_angstrom2": 72.2, "formula": "As22In36P21Si42Ti25", "electron_barrier_eV": -0.09, "hole_barrier_eV": 0.84, "interface_energy_J_per_m2": 1.08, "rough_electron_barriers_at_the_semiconductors_upper_and_lower_faces_from_the_field_in_its_middle_eV": [-0.19, 0.0], "k_mesh": [4, 4, 1], "largest_force_eV_per_angstrom": 0.096, "relaxation_settled": true, "thickest_mixed_layer_angstrom": 1.7, "contact_atoms": 67, "contact_atoms_over_3.6_angstrom_from_the_semiconductors": 40, "structure_from_the_learned_potential": {"lattice_angstrom": [[-8.495, 0.0, 0.0], [-4.247, -8.496, 0.0], [4.732, 2.207, 42.026]], "species": ["Ti", "Ti", "Ti", "Ti", "Si", "Si", "Si", "Si", "Si", "Si", "Si", "Si", "Ti", "Ti", "Ti", "Ti", "P", "Si", "P", "As", "P", "In", "P", "Ti", "In", "In", "In", "As", "As", "As", "As", "In", "In", "In", "In", "P", "P", "P", "P", "In", "In", "In", "In", "As", "As", "As", "As", "In", "In", "In", "In", "P", "P", "P", "P", "In", "In", "In", "In", "As", "As", "As", "As", "In", "In", "In", "In", "P", "P", "P", "P", "In", "In", "In", "In", "As", "As", "As", "As", "In", "In", "In", "In", "P", "P", "P", "P", "In", "In", "In", "In", "As", "As", "As", "As", "As", "Si", "P", "Ti", "Ti", "Ti", "Ti", "Si", "Si", "Si", "Si", "Si", "Si", "Si", "Si", "Ti", "Ti", "Ti", "Ti", "Si", "Si", "Si", "Si", "Si", "Si", "Si", "Si", "Ti", "Ti", "Ti", "Ti", "Si", "Si", "Si", "Si", "Si", "Si", "Si", "Si", "Ti", "Ti", "Ti", "Ti", "Si", "Si", "Si", "Si", "Si", "Si", "Si", "Si"], "cartesian_positions_angstrom": [[-9.703, -4.515, -17.814], [-3.324, -0.308, -17.756], [-11.812, -6.853, -17.24], [-5.429, -2.605, -17.197], [-7.564, -6.145, -17.098], [-1.236, -1.873, -16.956], [-3.373, -4.171, -16.465], [-9.757, -8.438, -16.424], [-5.475, -7.853, -16.372], [-7.635, -3.632, -16.265], [-9.638, -5.956, -15.75], [-3.448, -1.713, -15.45], [-7.676, -1.056, -15.34], [-5.579, -5.228, -15.356], [-7.648, -7.494, -15.012], [-9.799, -3.375, -14.923], [-5.68, -2.641, -14.784], [-11.657, -7.103, -14.642], [-7.956, -5.124, -14.265], [-3.253, -4.809, -14.008], [-5.437, -7.485, -13.953], [-5.389, -0.235, -13.218], [-8.774, -1.956, -13.192], [-2.485, -0.881, -13.052], [-4.081, -3.198, -11.98], [-8.37, -4.129, -11.889], [-4.505, -8.5, -11.377], [-10.57, -8.471, -10.59], [-6.154, -4.214, -10.555], [-2.707, -0.071, -10.514], [-10.568, -4.268, -10.468], [-10.61, -6.374, -8.94], [-6.376, -6.379, -8.994], [-6.374, -2.121, -8.957], [-2.119, -2.149, -8.915], [-8.495, -6.372, -7.501], [-4.247, -6.372, -7.501], [-4.247, -2.124, -7.501], [-8.495, -2.124, -7.501], [-8.495, -4.248, -6.048], [-4.247, -4.248, -6.048], [-4.247, 0.0, -6.048], [0.0, 0.0, -6.048], [-10.618, -4.248, -4.501], [-6.371, -4.248, -4.501], [-6.371, 0.0, -4.501], [-2.124, 0.0, -4.501], [-10.618, -6.372, -2.952], [-6.371, -6.372, -2.952], [-6.371, -2.124, -2.952], [-2.124, -2.124, -2.952], [-8.495, -6.372, -1.5], [-4.247, -6.372, -1.5], [-4.247, -2.124, -1.5], [-8.495, -2.124, -1.5], [-8.495, -4.248, -0.047], [-4.247, -4.248, -0.047], [-4.247, 0.0, -0.047], [0.0, 0.0, -0.047], [-10.618, -4.248, 1.5], [-6.371, -4.248, 1.5], [-6.371, 0.0, 1.5], [-2.124, 0.0, 1.5], [-10.618, -6.372, 3.048], [-6.371, -6.372, 3.048], [-6.371, -2.124, 3.048], [-2.124, -2.124, 3.048], [-8.495, -6.372, 4.501], [-4.247, -6.372, 4.501], [-4.247, -2.124, 4.501], [-8.495, -2.124, 4.501], [-8.495, -4.248, 5.954], [-4.247, -4.248, 5.954], [-4.247, 0.0, 5.954], [0.0, 0.0, 5.954], [-10.618, -4.248, 7.501], [-6.371, -4.248, 7.501], [-6.371, 0.0, 7.501], [-2.124, 0.0, 7.501], [-10.601, -6.388, 9.049], [-6.391, -6.353, 9.064], [-6.423, -2.137, 9.047], [-2.076, -2.115, 8.985], [-4.218, -2.132, 10.366], [-8.539, -2.154, 10.547], [-4.251, -6.321, 10.541], [-8.496, -6.352, 10.598], [-3.655, -4.153, 11.838], [-4.129, -0.081, 11.88], [-12.637, -8.446, 11.928], [-9.159, -4.232, 12.02], [-6.279, -0.909, 13.265], [-2.341, -1.428, 13.617], [-5.033, -3.79, 14.115], [-10.864, -6.472, 14.119], [-6.96, -6.505, 14.16], [-0.383, -0.278, 14.648], [-8.375, -3.698, 14.67], [-2.459, -3.87, 14.791], [-8.874, -8.084, 14.86], [-4.652, -6.163, 15.393], [-6.768, -1.963, 15.456], [-9.062, -5.629, 15.661], [-2.61, -1.079, 15.896], [-11.053, -7.734, 16.321], [-4.663, -3.537, 16.416], [-6.84, -7.157, 16.497], [-8.982, -2.758, 16.66], [-4.795, -1.021, 16.992], [-2.634, -5.207, 17.029], [-6.907, -4.522, 17.208], [-0.508, -0.233, 17.213], [-2.677, -2.617, 17.841], [-9.021, -6.842, 17.843], [-6.902, -1.874, 18.033], [-4.792, -6.095, 17.993], [-9.04, -4.24, 18.623], [-6.913, -8.462, 18.652], [-11.176, -7.845, 18.813], [-4.82, -3.612, 18.872], [-9.073, -1.661, 19.355], [-6.946, -5.907, 19.356], [-2.716, -5.205, 19.584], [-4.835, -0.956, 19.564], [-6.982, -3.273, 20.153], [-4.843, -7.515, 20.139], [-9.101, -6.814, 20.374], [-2.73, -2.545, 20.362], [-6.985, -0.631, 20.94], [-4.869, -4.898, 20.96], [-9.116, -4.269, 21.122], [-2.744, -0.027, 21.133], [-11.258, -6.607, 21.712], [-4.885, -2.348, 21.683], [-9.139, -1.641, 21.906], [-7.013, -5.898, 21.915], [-9.141, -8.202, 22.501], [-2.774, -3.956, 22.45], [-7.032, -3.245, 22.685], [-4.921, -7.493, 22.7], [-9.185, -5.568, 23.213], [-2.798, -1.318, 23.256], [-7.06, -0.7, 23.415], [-4.926, -4.975, 23.457], [-9.172, -3.043, 24.046], [-7.076, -7.306, 24.084]]}, "structure_relaxed_in_r2scan": {"lattice_angstrom": [[-8.495, 0.0, 0.0], [-4.247, -8.496, 0.0], [4.704, 2.226, 42.036]], "species": ["Ti", "Ti", "Ti", "Ti", "Si", "Si", "Si", "Si", "Si", "Si", "Si", "Si", "Ti", "Ti", "Ti", "Ti", "P", "Si", "P", "As", "P", "In", "P", "Ti", "In", "In", "In", "As", "As", "As", "As", "In", "In", "In", "In", "P", "P", "P", "P", "In", "In", "In", "In", "As", "As", "As", "As", "In", "In", "In", "In", "P", "P", "P", "P", "In", "In", "In", "In", "As", "As", "As", "As", "In", "In", "In", "In", "P", "P", "P", "P", "In", "In", "In", "In", "As", "As", "As", "As", "In", "In", "In", "In", "P", "P", "P", "P", "In", "In", "In", "In", "As", "As", "As", "As", "As", "Si", "P", "Ti", "Ti", "Ti", "Ti", "Si", "Si", "Si", "Si", "Si", "Si", "Si", "Si", "Ti", "Ti", "Ti", "Ti", "Si", "Si", "Si", "Si", "Si", "Si", "Si", "Si", "Ti", "Ti", "Ti", "Ti", "Si", "Si", "Si", "Si", "Si", "Si", "Si", "Si", "Ti", "Ti", "Ti", "Ti", "Si", "Si", "Si", "Si", "Si", "Si", "Si", "Si"], "cartesian_positions_angstrom": [[-9.658, -4.533, -17.816], [-3.297, -0.32, -17.744], [-11.802, -6.867, -17.237], [-5.393, -2.619, -17.197], [-7.561, -6.153, -17.1], [-1.2, -1.875, -16.952], [-3.325, -4.212, -16.459], [-9.744, -8.427, -16.386], [-5.444, -7.836, -16.344], [-7.592, -3.637, -16.264], [-9.664, -5.958, -15.729], [-3.409, -1.719, -15.454], [-7.59, -1.11, -15.364], [-5.503, -5.251, -15.367], [-7.606, -7.498, -15.008], [-9.727, -3.359, -14.945], [-5.613, -2.64, -14.774], [-11.839, -7.085, -14.663], [-7.946, -5.121, -14.294], [-3.157, -4.792, -13.971], [-5.497, -7.427, -13.857], [-5.425, -0.034, -13.299], [-8.745, -1.881, -13.218], [-2.486, -0.898, -13.047], [-4.167, -3.095, -11.996], [-8.451, -4.104, -11.923], [-4.482, -8.48, -11.37], [-10.525, -8.464, -10.602], [-6.19, -4.234, -10.606], [-2.694, -0.082, -10.477], [-10.651, -4.271, -10.496], [-10.611, -6.368, -8.953], [-6.376, -6.383, -9.002], [-6.379, -2.138, -8.985], [-2.116, -2.168, -8.923], [-8.495, -6.372, -7.501], [-4.247, -6.372, -7.501], [-4.247, -2.124, -7.501], [-8.495, -2.124, -7.501], [-8.495, -4.248, -6.048], [-4.247, -4.248, -6.048], [-4.247, 0.0, -6.048], [0.0, 0.0, -6.048], [-10.618, -4.248, -4.501], [-6.371, -4.248, -4.501], [-6.371, 0.0, -4.501], [-2.124, 0.0, -4.501], [-10.618, -6.372, -2.952], [-6.371, -6.372, -2.952], [-6.371, -2.124, -2.952], [-2.124, -2.124, -2.952], [-8.495, -6.372, -1.5], [-4.247, -6.372, -1.5], [-4.247, -2.124, -1.5], [-8.495, -2.124, -1.5], [-8.495, -4.248, -0.047], [-4.247, -4.248, -0.047], [-4.247, 0.0, -0.047], [0.0, 0.0, -0.047], [-10.618, -4.248, 1.5], [-6.371, -4.248, 1.5], [-6.371, 0.0, 1.5], [-2.124, 0.0, 1.5], [-10.618, -6.372, 3.048], [-6.371, -6.372, 3.048], [-6.371, -2.124, 3.048], [-2.124, -2.124, 3.048], [-8.495, -6.372, 4.501], [-4.247, -6.372, 4.501], [-4.247, -2.124, 4.501], [-8.495, -2.124, 4.501], [-8.495, -4.248, 5.954], [-4.247, -4.248, 5.954], [-4.247, 0.0, 5.954], [0.0, 0.0, 5.954], [-10.618, -4.248, 7.501], [-6.371, -4.248, 7.501], [-6.371, 0.0, 7.501], [-2.124, 0.0, 7.501], [-10.61, -6.386, 9.062], [-6.394, -6.348, 9.075], [-6.42, -2.138, 9.07], [-2.112, -2.11, 9.01], [-4.24, -2.056, 10.416], [-8.552, -2.127, 10.55], [-4.258, -6.289, 10.549], [-8.505, -6.299, 10.58], [-3.63, -4.108, 11.846], [-4.137, 0.026, 11.953], [-12.595, -8.425, 11.908], [-9.205, -4.201, 12.013], [-6.309, -0.923, 13.275], [-2.352, -1.521, 13.602], [-5.054, -3.865, 14.12], [-10.861, -6.466, 14.084], [-6.905, -6.605, 14.126], [-0.366, -0.34, 14.632], [-8.384, -3.727, 14.62], [-2.459, -3.882, 14.878], [-8.88, -8.103, 14.876], [-4.66, -6.2, 15.386], [-6.76, -2.004, 15.456], [-9.037, -5.651, 15.648], [-2.573, -1.124, 15.877], [-11.031, -7.784, 16.285], [-4.648, -3.564, 16.398], [-6.826, -7.189, 16.482], [-8.978, -2.78, 16.618], [-4.769, -1.053, 16.972], [-2.592, -5.267, 17.039], [-6.885, -4.558, 17.172], [-0.485, -0.252, 17.184], [-2.666, -2.661, 17.83], [-9.01, -6.891, 17.822], [-6.888, -1.911, 18.024], [-4.77, -6.125, 18.002], [-9.021, -4.272, 18.592], [-6.886, -8.484, 18.642], [-11.167, -7.858, 18.808], [-4.81, -3.631, 18.872], [-9.048, -1.671, 19.347], [-6.928, -5.921, 19.342], [-2.704, -5.212, 19.574], [-4.825, -0.97, 19.547], [-6.969, -3.296, 20.149], [-4.837, -7.549, 20.154], [-9.101, -6.829, 20.371], [-2.722, -2.56, 20.359], [-6.962, -0.656, 20.945], [-4.85, -4.922, 20.961], [-9.112, -4.268, 21.11], [-2.745, -0.028, 21.132], [-11.25, -6.618, 21.712], [-4.859, -2.349, 21.684], [-9.126, -1.63, 21.896], [-7.007, -5.891, 21.91], [-9.137, -8.216, 22.511], [-2.771, -3.968, 22.453], [-7.022, -3.255, 22.684], [-4.925, -7.499, 22.711], [-9.181, -5.58, 23.217], [-2.789, -1.33, 23.251], [-7.06, -0.694, 23.437], [-4.923, -4.961, 23.477], [-9.182, -3.042, 24.044], [-7.073, -7.294, 24.072]]}}, {"contact_face": "(100)", "contact_strains_percent": [3.2, -0.3], "area_angstrom2": 36.1, "formula": "As11In18P11Si21Ti12", "electron_barrier_eV": -0.52, "hole_barrier_eV": 1.27, "interface_energy_J_per_m2": 1.27, "rough_electron_barriers_at_the_semiconductors_upper_and_lower_faces_from_the_field_in_its_middle_eV": [-0.38, -0.67], "k_mesh": [4, 4, 1], "largest_force_eV_per_angstrom": 0.061, "relaxation_settled": true, "thickest_mixed_layer_angstrom": 0.0, "contact_atoms": 33, "contact_atoms_over_3.6_angstrom_from_the_semiconductors": 23, "structure_from_the_learned_potential": {"lattice_angstrom": [[4.247, 4.248, 0.0], [-4.247, 4.248, 0.0], [0.055, -0.527, 42.828]], "species": ["Ti", "Si", "Si", "Si", "Si", "Ti", "Ti", "Si", "P", "P", "P", "In", "In", "As", "As", "In", "In", "P", "P", "In", "In", "As", "As", "In", "In", "P", "P", "In", "In", "As", "As", "In", "In", "P", "P", "In", "In", "As", "As", "In", "In", "P", "P", "In", "In", "As", "As", "As", "Ti", "Ti", "Si", "Si", "Si", "Si", "Ti", "Ti", "Si", "Si", "Ti", "Si", "Si", "Ti", "Si", "Si", "Ti", "Si", "Si", "Ti", "Si", "Si", "Ti", "Si", "Si"], "cartesian_positions_angstrom": [[-2.149, 2.608, -17.438], [-0.769, 6.917, -17.357], [0.696, 2.621, -17.298], [-1.644, 4.793, -16.34], [1.407, 4.745, -16.135], [-0.11, 0.532, -16.077], [2.166, 2.576, -15.024], [-1.776, 2.674, -15.006], [-0.197, 5.248, -14.365], [0.35, 7.372, -14.151], [0.029, 2.018, -13.757], [-0.029, 4.064, -12.093], [-0.013, 0.115, -11.961], [2.073, 4.248, -10.528], [-2.1, 4.266, -10.501], [2.133, 2.138, -8.919], [2.113, 6.384, -8.931], [0.0, 6.372, -7.501], [0.0, 2.124, -7.501], [0.0, 0.0, -6.048], [0.0, 4.248, -6.048], [2.124, 4.248, -4.501], [-2.124, 4.248, -4.501], [2.124, 2.124, -2.952], [2.124, 6.372, -2.952], [0.0, 6.372, -1.5], [0.0, 2.124, -1.5], [0.0, 0.0, -0.047], [0.0, 4.248, -0.047], [2.124, 4.248, 1.5], [-2.124, 4.248, 1.5], [2.124, 2.124, 3.048], [2.124, 6.372, 3.048], [0.0, 6.372, 4.501], [0.0, 2.124, 4.501], [0.0, 0.0, 5.954], [0.0, 4.248, 5.954], [2.124, 4.248, 7.501], [-2.124, 4.248, 7.501], [2.118, 2.125, 9.001], [2.118, 6.372, 9.059], [-0.057, 6.373, 10.505], [0.047, 2.098, 10.506], [-0.013, 4.235, 11.908], [-0.011, 8.481, 11.988], [2.191, 4.874, 13.657], [-2.211, 3.652, 13.689], [-2.103, 6.348, 14.103], [0.02, 4.22, 14.826], [2.14, 6.347, 15.903], [0.642, 2.137, 16.055], [-0.602, 6.3, 16.06], [1.444, 4.22, 17.136], [-1.408, 4.221, 17.138], [0.02, 8.468, 17.214], [-2.106, 6.346, 18.355], [-0.782, 2.092, 18.377], [0.815, 6.351, 18.381], [0.019, 4.222, 19.528], [-2.882, 4.23, 19.558], [2.918, 4.212, 19.556], [2.144, 6.346, 20.738], [-0.756, 6.336, 20.735], [0.784, 2.105, 20.728], [0.017, 8.471, 21.918], [1.374, 4.207, 21.915], [-1.342, 4.232, 21.928], [-2.117, 6.341, 23.133], [-0.75, 2.116, 23.096], [0.786, 6.33, 23.083], [0.032, 4.23, 24.33], [-2.953, 4.217, 24.273], [2.913, 4.219, 24.272]]}, "structure_relaxed_in_r2scan": {"lattice_angstrom": [[4.247, 4.248, 0.0], [-4.247, 4.248, 0.0], [0.027, -0.606, 42.8]], "species": ["Ti", "Si", "Si", "Si", "Si", "Ti", "Ti", "Si", "P", "P", "P", "In", "In", "As", "As", "In", "In", "P", "P", "In", "In", "As", "As", "In", "In", "P", "P", "In", "In", "As", "As", "In", "In", "P", "P", "In", "In", "As", "As", "In", "In", "P", "P", "In", "In", "As", "As", "As", "Ti", "Ti", "Si", "Si", "Si", "Si", "Ti", "Ti", "Si", "Si", "Ti", "Si", "Si", "Ti", "Si", "Si", "Ti", "Si", "Si", "Ti", "Si", "Si", "Ti", "Si", "Si"], "cartesian_positions_angstrom": [[-2.07, 2.702, -17.41], [-0.689, 7.014, -17.354], [0.744, 2.684, -17.294], [-1.623, 4.893, -16.338], [1.524, 4.788, -16.202], [-0.046, 0.624, -16.015], [2.234, 2.65, -14.967], [-1.604, 2.681, -15.024], [-0.15, 5.262, -14.408], [0.468, 7.376, -14.224], [0.116, 2.017, -13.681], [-0.054, 4.119, -12.115], [-0.031, 0.022, -11.995], [2.059, 4.243, -10.527], [-2.124, 4.249, -10.495], [2.129, 2.13, -8.943], [2.119, 6.366, -8.948], [0.0, 6.372, -7.501], [0.0, 2.124, -7.501], [0.0, 0.0, -6.048], [0.0, 4.248, -6.048], [2.124, 4.248, -4.501], [-2.124, 4.248, -4.501], [2.124, 2.124, -2.952], [2.124, 6.372, -2.952], [0.0, 6.372, -1.5], [0.0, 2.124, -1.5], [0.0, 0.0, -0.047], [0.0, 4.248, -0.047], [2.124, 4.248, 1.5], [-2.124, 4.248, 1.5], [2.124, 2.124, 3.048], [2.124, 6.372, 3.048], [0.0, 6.372, 4.501], [0.0, 2.124, 4.501], [0.0, 0.0, 5.954], [0.0, 4.248, 5.954], [2.124, 4.248, 7.501], [-2.124, 4.248, 7.501], [2.114, 2.125, 9.013], [2.126, 6.371, 9.08], [-0.06, 6.402, 10.488], [0.052, 2.078, 10.507], [-0.033, 4.248, 11.87], [-0.047, 8.473, 12.076], [2.078, 5.074, 13.514], [-2.14, 3.592, 13.595], [-2.046, 6.362, 14.136], [0.054, 4.215, 14.888], [2.156, 6.345, 15.896], [0.637, 2.1, 16.054], [-0.548, 6.326, 16.061], [1.442, 4.221, 17.166], [-1.359, 4.207, 17.165], [0.044, 8.462, 17.235], [-2.083, 6.34, 18.352], [-0.73, 2.083, 18.398], [0.824, 6.351, 18.404], [0.042, 4.218, 19.513], [-2.812, 4.228, 19.577], [2.901, 4.208, 19.571], [2.171, 6.342, 20.74], [-0.677, 6.33, 20.735], [0.764, 2.105, 20.736], [0.035, 8.467, 21.92], [1.449, 4.204, 21.91], [-1.363, 4.233, 21.918], [-2.078, 6.348, 23.127], [-0.688, 2.117, 23.065], [0.776, 6.32, 23.062], [0.046, 4.225, 24.332], [-2.886, 4.214, 24.217], [2.937, 4.224, 24.25]]}}, {"contact_face": "(131)", "contact_strains_percent": [2.8, -4.0], "area_angstrom2": 72.2, "formula": "As19In36P20Si46Ti26", "electron_barrier_eV": -0.22, "hole_barrier_eV": 0.97, "interface_energy_J_per_m2": 1.11, "k_mesh": [4, 4, 1], "largest_force_eV_per_angstrom": 0.112, "relaxation_settled": true, "thickest_mixed_layer_angstrom": 0.3, "contact_atoms": 72, "contact_atoms_over_3.6_angstrom_from_the_semiconductors": 43, "structure_from_the_learned_potential": {"lattice_angstrom": [[-8.495, 0.0, 0.0], [-4.247, -8.496, 0.0], [2.022, 2.586, 41.684]], "species": ["Si", "Si", "Ti", "Ti", "Si", "Si", "Si", "Si", "Ti", "Si", "Si", "Ti", "Si", "Si", "Ti", "Si", "Si", "Ti", "Si", "Ti", "Si", "Ti", "Si", "Si", "P", "P", "Ti", "Ti", "P", "In", "In", "In", "In", "As", "As", "As", "As", "In", "In", "In", "In", "P", "P", "P", "P", "In", "In", "In", "In", "As", "As", "As", "As", "In", "In", "In", "In", "P", "P", "P", "P", "In", "In", "In", "In", "As", "As", "As", "As", "In", "In", "In", "In", "P", "P", "P", "P", "In", "In", "In", "In", "As", "As", "As", "As", "In", "In", "In", "In", "P", "P", "P", "P", "In", "In", "In", "In", "As", "As", "As", "P", "Ti", "Ti", "Si", "Si", "Si", "Si", "Ti", "Ti", "Si", "Si", "Ti", "Si", "Si", "Ti", "Si", "Si", "Si", "Ti", "Ti", "Si", "Si", "Si", "Si", "Si", "Ti", "Ti", "Si", "Si", "Si", "Si", "Ti", "Ti", "Si", "Si", "Si", "Si", "Ti", "Ti", "Si", "Si", "Si", "Si", "Ti", "Ti", "Si", "Si"], "cartesian_positions_angstrom": [[-1.321, -0.175, -17.802], [-3.423, -4.451, -17.767], [-6.248, -4.431, -17.78], [-4.134, -0.174, -17.77], [-6.96, -0.178, -17.764], [-9.098, -4.436, -17.729], [-7.687, -2.446, -17.217], [-9.811, -6.704, -17.129], [-2.027, -2.457, -17.11], [-6.928, -6.741, -17.105], [-4.79, -2.508, -17.099], [-4.134, -6.741, -17.062], [-5.663, -0.746, -15.676], [-7.669, -5.034, -15.511], [-8.428, -0.722, -15.508], [-2.712, -0.745, -15.451], [-4.843, -5.016, -15.428], [-10.479, -5.035, -15.388], [-9.035, -3.115, -15.061], [-6.316, -3.038, -14.947], [-3.53, -3.01, -14.878], [-8.427, -7.336, -14.854], [-5.742, -7.227, -14.799], [-11.183, -7.307, -14.786], [-8.802, -5.575, -13.324], [-8.23, -2.05, -13.273], [-6.258, -0.697, -13.193], [-6.302, -5.23, -13.161], [-4.881, -2.776, -13.024], [-3.247, -4.889, -12.751], [-4.415, -7.604, -12.33], [-8.079, -8.309, -12.189], [-8.508, -3.865, -11.371], [-10.542, -8.437, -10.723], [-6.093, -4.286, -10.573], [-1.924, 0.054, -10.47], [-2.336, -4.196, -10.364], [-10.612, -6.401, -8.952], [-6.386, -6.318, -8.923], [-6.342, -2.06, -9.043], [-2.144, -2.03, -8.888], [-8.495, -6.372, -7.501], [-4.247, -6.372, -7.501], [-4.247, -2.124, -7.501], [-8.495, -2.124, -7.501], [-8.495, -4.248, -6.048], [-4.247, -4.248, -6.048], [-4.247, 0.0, -6.048], [0.0, 0.0, -6.048], [-10.618, -4.248, -4.501], [-6.371, -4.248, -4.501], [-6.371, 0.0, -4.501], [-2.124, 0.0, -4.501], [-10.618, -6.372, -2.952], [-6.371, -6.372, -2.952], [-6.371, -2.124, -2.952], [-2.124, -2.124, -2.952], [-8.495, -6.372, -1.5], [-4.247, -6.372, -1.5], [-4.247, -2.124, -1.5], [-8.495, -2.124, -1.5], [-8.495, -4.248, -0.047], [-4.247, -4.248, -0.047], [-4.247, 0.0, -0.047], [0.0, 0.0, -0.047], [-10.618, -4.248, 1.5], [-6.371, -4.248, 1.5], [-6.371, 0.0, 1.5], [-2.124, 0.0, 1.5], [-10.618, -6.372, 3.048], [-6.371, -6.372, 3.048], [-6.371, -2.124, 3.048], [-2.124, -2.124, 3.048], [-8.495, -6.372, 4.501], [-4.247, -6.372, 4.501], [-4.247, -2.124, 4.501], [-8.495, -2.124, 4.501], [-8.495, -4.248, 5.954], [-4.247, -4.248, 5.954], [-4.247, 0.0, 5.954], [0.0, 0.0, 5.954], [-10.618, -4.248, 7.501], [-6.371, -4.248, 7.501], [-6.371, 0.0, 7.501], [-2.124, 0.0, 7.501], [-10.635, -6.337, 9.059], [-6.375, -6.375, 9.057], [-6.384, -2.13, 8.997], [-2.11, -2.147, 9.04], [-4.271, -2.196, 10.444], [-8.468, -2.215, 10.469], [-8.51, -6.25, 10.566], [-4.249, -6.309, 10.584], [-8.547, -8.493, 11.725], [-8.379, -0.036, 11.827], [-4.891, -4.193, 12.0], [-7.946, -4.183, 12.114], [-2.129, -0.741, 13.104], [-6.249, -1.058, 13.41], [-3.596, -3.765, 14.397], [-9.008, -3.723, 14.647], [-6.36, -3.644, 14.667], [-8.424, -8.04, 14.768], [-5.652, -7.911, 14.89], [-11.199, -7.914, 14.965], [-9.73, -5.997, 15.231], [-6.968, -5.994, 15.331], [-2.076, -1.878, 15.374], [-4.202, -5.961, 15.408], [-7.827, -1.845, 15.501], [-4.742, -1.861, 15.578], [-10.569, -4.317, 16.897], [-7.756, -4.305, 16.978], [-5.642, -0.042, 16.994], [-8.448, -0.061, 17.026], [-2.775, -0.092, 17.051], [-4.933, -4.334, 17.094], [-5.673, -6.589, 17.599], [-8.44, -6.593, 17.62], [-6.328, -2.367, 17.649], [-3.478, -2.374, 17.674], [-11.257, -6.581, 17.67], [-9.15, -2.376, 17.728], [-1.397, -0.646, 19.322], [-3.515, -4.896, 19.322], [-6.328, -4.901, 19.349], [-4.206, -0.654, 19.346], [-7.028, -0.665, 19.355], [-9.144, -4.918, 19.34], [-9.892, -7.185, 19.905], [-7.765, -2.942, 19.925], [-2.084, -2.957, 19.946], [-4.216, -7.194, 19.928], [-7.033, -7.196, 19.962], [-4.909, -2.949, 19.974], [-5.662, -1.253, 21.608], [-7.78, -5.496, 21.6], [-10.589, -5.494, 21.617], [-8.471, -1.254, 21.639], [-2.777, -1.268, 21.665], [-4.91, -5.507, 21.649], [-5.648, -7.781, 22.218], [-3.518, -3.544, 22.232], [-6.352, -3.55, 22.259], [-8.473, -7.802, 22.224], [-11.299, -7.79, 22.246], [-9.162, -3.555, 22.269]]}, "structure_relaxed_in_r2scan": {"lattice_angstrom": [[-8.495, 0.0, 0.0], [-4.247, -8.496, 0.0], [2.022, 2.595, 41.703]], "species": ["Si", "Si", "Ti", "Ti", "Si", "Si", "Si", "Si", "Ti", "Si", "Si", "Ti", "Si", "Si", "Ti", "Si", "Si", "Ti", "Si", "Ti", "Si", "Ti", "Si", "Si", "P", "P", "Ti", "Ti", "P", "In", "In", "In", "In", "As", "As", "As", "As", "In", "In", "In", "In", "P", "P", "P", "P", "In", "In", "In", "In", "As", "As", "As", "As", "In", "In", "In", "In", "P", "P", "P", "P", "In", "In", "In", "In", "As", "As", "As", "As", "In", "In", "In", "In", "P", "P", "P", "P", "In", "In", "In", "In", "As", "As", "As", "As", "In", "In", "In", "In", "P", "P", "P", "P", "In", "In", "In", "In", "As", "As", "As", "P", "Ti", "Ti", "Si", "Si", "Si", "Si", "Ti", "Ti", "Si", "Si", "Ti", "Si", "Si", "Ti", "Si", "Si", "Si", "Ti", "Ti", "Si", "Si", "Si", "Si", "Si", "Ti", "Ti", "Si", "Si", "Si", "Si", "Ti", "Ti", "Si", "Si", "Si", "Si", "Ti", "Ti", "Si", "Si", "Si", "Si", "Ti", "Ti", "Si", "Si"], "cartesian_positions_angstrom": [[-1.305, -0.172, -17.809], [-3.418, -4.446, -17.794], [-6.263, -4.41, -17.799], [-4.132, -0.165, -17.78], [-6.955, -0.166, -17.791], [-9.086, -4.415, -17.753], [-7.689, -2.429, -17.209], [-9.83, -6.704, -17.157], [-2.014, -2.455, -17.097], [-6.907, -6.731, -17.108], [-4.771, -2.494, -17.124], [-4.124, -6.727, -17.082], [-5.617, -0.726, -15.688], [-7.636, -4.99, -15.514], [-8.429, -0.707, -15.484], [-2.682, -0.716, -15.448], [-4.846, -4.988, -15.46], [-10.476, -5.016, -15.421], [-9.01, -3.098, -15.04], [-6.303, -2.997, -14.959], [-3.512, -2.999, -14.872], [-8.439, -7.313, -14.856], [-5.734, -7.209, -14.789], [-11.163, -7.296, -14.817], [-8.822, -5.465, -13.415], [-8.233, -1.998, -13.237], [-6.214, -0.691, -13.241], [-6.278, -5.225, -13.152], [-4.848, -2.802, -13.023], [-3.251, -4.955, -12.78], [-4.444, -7.614, -12.336], [-8.052, -8.365, -12.208], [-8.471, -3.837, -11.373], [-10.608, -8.443, -10.726], [-6.048, -4.294, -10.542], [-1.922, 0.03, -10.462], [-2.319, -4.211, -10.389], [-10.603, -6.41, -8.976], [-6.393, -6.33, -8.932], [-6.358, -2.071, -9.049], [-2.142, -2.057, -8.897], [-8.495, -6.372, -7.501], [-4.247, -6.372, -7.501], [-4.247, -2.124, -7.501], [-8.495, -2.124, -7.501], [-8.495, -4.248, -6.048], [-4.247, -4.248, -6.048], [-4.247, 0.0, -6.048], [0.0, 0.0, -6.048], [-10.618, -4.248, -4.501], [-6.371, -4.248, -4.501], [-6.371, 0.0, -4.501], [-2.124, 0.0, -4.501], [-10.618, -6.372, -2.952], [-6.371, -6.372, -2.952], [-6.371, -2.124, -2.952], [-2.124, -2.124, -2.952], [-8.495, -6.372, -1.5], [-4.247, -6.372, -1.5], [-4.247, -2.124, -1.5], [-8.495, -2.124, -1.5], [-8.495, -4.248, -0.047], [-4.247, -4.248, -0.047], [-4.247, 0.0, -0.047], [0.0, 0.0, -0.047], [-10.618, -4.248, 1.5], [-6.371, -4.248, 1.5], [-6.371, 0.0, 1.5], [-2.124, 0.0, 1.5], [-10.618, -6.372, 3.048], [-6.371, -6.372, 3.048], [-6.371, -2.124, 3.048], [-2.124, -2.124, 3.048], [-8.495, -6.372, 4.501], [-4.247, -6.372, 4.501], [-4.247, -2.124, 4.501], [-8.495, -2.124, 4.501], [-8.495, -4.248, 5.954], [-4.247, -4.248, 5.954], [-4.247, 0.0, 5.954], [0.0, 0.0, 5.954], [-10.618, -4.248, 7.501], [-6.371, -4.248, 7.501], [-6.371, 0.0, 7.501], [-2.124, 0.0, 7.501], [-10.632, -6.332, 9.081], [-6.372, -6.378, 9.08], [-6.38, -2.128, 9.009], [-2.097, -2.149, 9.059], [-4.26, -2.175, 10.437], [-8.46, -2.207, 10.479], [-8.511, -6.236, 10.578], [-4.247, -6.295, 10.595], [-8.533, -8.476, 11.754], [-8.371, -0.024, 11.86], [-4.88, -4.175, 12.026], [-7.929, -4.181, 12.157], [-2.117, -0.715, 13.093], [-6.25, -1.07, 13.4], [-3.594, -3.752, 14.413], [-9.011, -3.726, 14.623], [-6.337, -3.639, 14.694], [-8.411, -8.049, 14.765], [-5.678, -7.886, 14.918], [-11.25, -7.929, 14.927], [-9.781, -6.016, 15.235], [-7.016, -5.98, 15.23], [-2.064, -1.858, 15.378], [-4.166, -5.957, 15.398], [-7.865, -1.842, 15.462], [-4.749, -1.86, 15.562], [-10.594, -4.347, 16.936], [-7.75, -4.342, 16.966], [-5.664, -0.043, 16.983], [-8.46, -0.072, 17.021], [-2.781, -0.095, 17.051], [-4.908, -4.362, 17.13], [-5.682, -6.604, 17.591], [-8.452, -6.61, 17.617], [-6.337, -2.373, 17.609], [-3.485, -2.372, 17.651], [-11.249, -6.601, 17.684], [-9.151, -2.401, 17.704], [-1.381, -0.666, 19.32], [-3.524, -4.901, 19.315], [-6.332, -4.912, 19.333], [-4.205, -0.66, 19.338], [-7.025, -0.673, 19.348], [-9.154, -4.932, 19.336], [-9.893, -7.19, 19.916], [-7.771, -2.947, 19.921], [-2.085, -2.961, 19.958], [-4.215, -7.194, 19.928], [-7.032, -7.2, 19.945], [-4.918, -2.949, 19.969], [-5.66, -1.24, 21.599], [-7.767, -5.487, 21.589], [-10.601, -5.486, 21.61], [-8.473, -1.246, 21.634], [-2.779, -1.257, 21.668], [-4.91, -5.491, 21.638], [-5.649, -7.76, 22.21], [-3.53, -3.526, 22.24], [-6.349, -3.531, 22.269], [-8.472, -7.785, 22.237], [-11.305, -7.773, 22.232], [-9.165, -3.546, 22.258]]}}], "notes_on_the_results": {"notes": ["in cells 1, 2 and 3 the two interfaces together are rich in the semiconductor's anions, as the search could choose among a face's endings and add atoms; a real contact with fewer to draw on could have another barrier", "at electron barriers under 0.10 eV the Fermi level is inside r²SCAN's own conduction band, whose electrons may hold the barrier up", "in 1 of its 3 cells the two crystals have mixed, so the interface isn't abrupt: the barrier there is that of the mixed layer found, and not of the contact's own crystal and face, and the interface energy includes the heat of that reaction, as far as this thin cell and short search let it go", "the search could add or remove atoms at the chemical potentials given, as if from a reservoir, and the interface energy includes what that gained; had the two crystals been their only source, with pure elements left over or the alloy's proportions shifted, the same cells would give 1.70 J/m², or less if those elements reacted in turn", "along (001) this ordered alloy is a stack of pure planes, and the search tried only three of each face's four endings, so which parent compound's layer meets the contact, and a surplus of up to a plane, may come from that limit or from only a slight preference"]}, "run_times": ["structure search with the learned potential PET-MAD, 3 runs (73 to 147 atoms): 447 to 862 s each on 16 vCPUs (AMD EPYC).", "r²SCAN relaxation in our DFT code, 3 runs (73 to 147 atoms): 105 to 260 s each on 16 vCPUs (AMD EPYC).", "r²SCAN single point in our DFT code (146 atoms): 1,473 s on 16 vCPUs (Intel Xeon).", "r²SCAN single point in our DFT code, 2 runs (73 to 147 atoms): 78 to 274 s each on 16 vCPUs (AMD EPYC)."]}